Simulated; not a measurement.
{"formula": "HfTiZn", "space_group": "I4mm", "property": "plasma frequency and Fermi velocity", "method": {"name": "r²SCAN", "program": "The DFT code and BoltzTraP2 26.3.1", "known_error": "In our tests on 28 metals, its plasma frequencies missed the measured ones by 13% in the median and were mostly too high, most of all in the magnets Fe and FeSn, at 1.7 and 2.6 times the measured."}, "notes": ["BoltzTraP2 interpolated the bands from 335 irreducible k-points. The sums over the Fermi surface are at 300 K, without spin–orbit coupling. The plasma frequency is Drude's, unscreened. All electrons are taken to have one mean free path λ, which isn't calculated. Correlations that make electrons heavier are left out."], "caution": "The crystal's structure or ground state is in some doubt; see the notes after the results.", "values": {"plasma_frequency_eV": 3.92, "rms_fermi_velocity_1e5_m_per_s": 3.54, "resistivity_times_mean_free_path_1e-16_ohm_m2": 12.1, "lowest_plasma_frequency_eV": 3.16, "highest_plasma_frequency_eV": 4.25, "resistivity_times_mean_free_path_along_best_axis_1e-16_ohm_m2": 10.3, "resistivity_times_mean_free_path_along_worst_axis_1e-16_ohm_m2": 18.9}, "structure": {"cell": {"a": 3.145, "c": 10.804}, "sites": [["Hf", "2a", 0, 0, 0], ["Ti", "2a", 0, 0, 0.3213], ["Zn", "2a", 0, 0, 0.6731]], "relaxed_in": "r²SCAN", "starting_structure": "a calculated one from the Open Quantum Materials Database"}, "ground_state": {"method": "r²SCAN", "program": "dft", "energy_above_hull_meV_per_atom": 15, "magnetic_order": "none"}, "notes_on_the_results": {"notes": ["The plasma frequency is 4.25 eV in the ab plane and 3.16 along c, with a root mean square of 3.92. On their own k-mesh, these sums have 0.83 states per eV and atom at the Fermi level.", "The resistivity times λ is 10.3 × 10⁻¹⁶ Ω m² in the ab plane and 18.9 along c, with a harmonic mean of 12.1.", "The remaining notes are on the crystal's structure and ground state.", "Another structure of this formula, one from OQMD in space group P4/nmm, lies 6 meV per atom below the crystal."]}, "run_times": {"this_property": ["r²SCAN single point with band energies, 3 runs (3 atoms, 800 k-points): from 10 s (bands at 161 k-points) to 16 s (bands at 320 k-points) on 4 vCPUs (AMD EPYC), summing to 40 s.", "BoltzTraP2, band interpolation and Boltzmann transport, 2 runs (3 atoms, 2 bands): 3 s (161 irreducible k-points) and 3 s (335 irreducible k-points) on 4 vCPUs (Intel Xeon).", "Together these used 3.1 vCPU-minutes."]}}